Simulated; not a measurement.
{"formula": "Sr3InCrO6", "space_group": "R-3c", "property": "refractive index and optical absorption", "method": {"name": "r²SCAN+U by independent particles, moved to HSE06's gap, without excitons, local fields, phonons or spin–orbit coupling", "program": "dft", "known_error": "We have no test on magnets, and in our tests on 54 other crystals with direct gaps over 1.2 eV, it missed the refractive index measured below the gap by 3% on average."}, "notes": ["In a magnet one shift for all transitions is crude, and those within an ion's own shell, which colour many such crystals, are missing.", "Spin–orbit coupling, which is left out, may change the gap and this spectrum.", "The onsets share the error of HSE06's gap. In our tests on 44 magnetic insulators of 3d metals, HSE06 missed the measured gap, mostly an edge of absorption, by 0.7 eV on average, and was usually too wide.", "The remaining notes are on the crystal's structure and ground state.", "In our tests on oxides, the gap in r²SCAN with a U missed measured ones by 0.5 eV on average, and was about as often too wide as too narrow.", "r²SCAN+U can choose the wrong magnetic order, or give one to a crystal that really has none."], "structure": {"cell": {"a": 9.693, "c": 11.169}, "sites": [["Sr", "18e", 0.3661, 0, 0.25], ["In", "6a", 0, 0, 0.25], ["Cr", "6b", 0, 0, 0], ["O", "36f", 0.0207, 0.1729, 0.3886]], "relaxed_in": "r²SCAN+U (U = 1 eV on Cr)", "starting_structure": "a calculated one from the Materials Cloud three-dimensional crystals database, as copied in the data set Massive Atomic Diversity"}, "values": {"refractive_index_at_long_wavelengths": 1.96, "electronic_permittivity": 3.84, "refractive_index_at_589_nm": 2.0, "refractive_index_at_589_nm_by_polarisation": {"across c": 1.96, "along c": 2.07}, "birefringence_at_long_wavelengths": 0.097, "birefringence_at_589_nm": 0.109, "abbe_number": 33, "onset_of_direct_absorption_at_1_per_μm_eV": 4.63, "onset_above_band_gap_eV": 0.83, "onset_of_direct_absorption_at_10_per_μm_eV": 5.11, "direct_absorption_at_589_nm_per_μm": 0, "efficiency_of_an_ideal_solar_cell_0.5_μm_thick_by_direct_absorption_percent": 0.0}, "ground_state": {"method": "r²SCAN+U", "program": "dft", "energy_above_hull_meV_per_atom": 0, "magnetic_order": "antiferromagnetic"}, "notes_on_the_results": {"notes": ["Every transition is moved up by 1.15 eV, which makes the least direct gap 3.95 eV, as in HSE06. The band gap in HSE06 is 3.80 eV, and without phonons nothing is absorbed between the two.", "The transition across r²SCAN+U's least direct gap, at Γ, is forbidden or nearly so: its Kane energy 2|p|²/m is under 0.01 eV. The first transition at that point whose mean Kane energy is 1 eV or more lies 0.86 eV higher.", "Direct absorption that is under 1 per μm, but can still matter in a thick piece, begins at the least direct gap of 3.95 eV.", "Some polarisation reaches 1 per μm at 4.43 eV, and at 4.80 eV all of them do, a spread of 0.37 eV. By axis, it is first reached at 4.80 eV across c and 4.43 eV along c.", "Up to 11 eV, the mean ε₂, smoothed, has peaks of 4.6 at 6.7 eV, 4.3 at 8.2 eV and 4.6 at 9.3 eV."]}, "run_times": {"this_property": ["HSE06 single point with band energies (22 atoms, 3×3×3 k-mesh, bands at 3 k-points, spin-polarised): 2.3 min on 16 vCPUs (AMD EPYC).", "r²SCAN+U single point with independent-particle optics, 2 runs (22 atoms, 128 k-points, spin-polarised): 46 s (1 k-point for the optics, 75 empty bands) and 14 min (106 empty bands) on 16 vCPUs.", "Together these used 4.4 vCPU-hours."]}}